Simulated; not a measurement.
{"material": "amorphous Al₁O₁.₂₉N₀.₁₄ on GaN", "family": "amorphous insulators on GaN and silicon carbide", "design": {"channel": "GaN", "host": "Al", "guest": null, "share": 0.4, "nitrogen": 0.1}, "what": "one periodic stack of amorphous Al₁O₁.₂₉N₀.₁₄ and GaN(0001), with two interfaces", "formula": "Al55Ga120H18N129O78", "method": "Quenched from the melt with the learned potential PET-MAD, and partly relaxed in r²SCAN with the channel's inner planes held. The barriers use this stack's line-up, HSE06 edges for the channel, and dielectric-dependent PBE0 edges for the vibrating glass. The channel is two mirrored halves, whose backs are capped with hydrogen and face each other across a gap.", "check_against_measurements": {"summary": "Barriers for holes were compared with 18 photoemission values from three groups, mostly of simple oxides on GaN. A change of insulator within one group's values was 0.63 eV off, against 1.03 eV for predicting no change, but among the metal oxides alone it was hardly better than predicting no change. Barriers for electrons failed the same check (1.6 eV off, no better than no change), and oxynitrides, the interface's own dipole and the other properties are unchecked.", "properties": {"barrier for holes": {"bar": "missed, with an error in a change of 0.63 eV, where 0.5 was allowed and predicting no change gives 1.03", "least_change_taken_as_resolved": "0.65 eV"}}, "failed": {"barrier for electrons": "an error in a change of 1.63 eV, against a bar of 0.50 and 1.60 for predicting no change"}}, "known_limit": "Against 12 measured cases on GaN and SiC, ten of this method's conduction edges were within about 0.8 eV, as often high as low. MgO's was about 3 eV too low, and that of an oxide of Al and Ti 1.5 eV too high. So a change in the barrier for electrons between insulators was no better than predicting none.", "caveats": ["By our own rule, a cell is partly crystallised if its cations' strongest Bragg peak is over half a perfect crystal's. Glassy ones have 0.15 to 0.4 of it, and some lie between.", "The hybrid's gaps of these glasses can miss those of real films by about 2 eV either way. Silica's is 9.9 eV against a measured 8.9 (Afanas'ev and Stesmans, 2000), and MgO's barriers on GaN are 2.3 eV for holes and 0.1 for electrons, against a measured 1.2 and 2.8 (Supardan and colleagues, 2019)."], "against_photoemission": "This very pair wasn't compared. In the check's Al₂O₃ on GaN, the insulator's conduction edge over the channel's valence edge is 0.13 eV above the median of 3 series of measurements (whose values span 0.8 eV), and the barrier for holes is within 0.1 eV of the median of 2 series of measurements (whose values span 0.8 eV). Nitrogen moves the valence edge, and this design may miss by another amount.", "quench_ps": 13.8, "partly_crystallised": false, "strongest_bragg_peak_of_the_cations": 0.234, "barriers_ev": {"electrons": 3.004, "holes": 0.323}, "r2scan_gap_at_one_k_point_ev": 0.904, "largest_force_left_ev_angstrom": 0.077, "structure_from_learned_potential": {"lattice_angstrom": [[9.567, 5.524, 0.0], [-9.567, 5.524, 0.0], [0.0, 0.0, 45.975]], "sites_fractional": [["Ga", 0.9998, 0.4937, 0.6103], ["Ga", 0.166, 0.8319, 0.6099], ["Ga", 0.9969, 0.9979, 0.6076], ["Ga", 0.1679, 0.3293, 0.608], ["Ga", 0.3363, 0.6642, 0.6118], ["Ga", 0.3324, 0.1666, 0.6105], ["Ga", 0.5087, 0.4984, 0.6127], ["Ga", 0.6612, 0.827, 0.6102], ["Ga", 0.496, 0.0035, 0.61], ["Ga", 0.6673, 0.3309, 0.6069], ["Ga", 0.8379, 0.6662, 0.6101], ["Ga", 0.828, 0.1545, 0.6097], ["N", 0.1674, 0.6624, 0.598], ["N", 0.3298, 0.9989, 0.5957], ["N", 0.1659, 0.163, 0.5952], ["N", 0.3402, 0.4995, 0.5975], ["N", 0.4967, 0.8337, 0.5976], ["N", 0.4995, 0.3317, 0.5959], ["N", 0.6685, 0.6635, 0.5968], ["N", 0.8279, 0.9908, 0.5949], ["N", 0.6667, 0.1633, 0.5955], ["N", 0.8372, 0.499, 0.5961], ["N", 0.001, 0.8324, 0.5957], ["N", 0.9962, 0.3257, 0.5965], ["Ga", 0.1671, 0.6662, 0.5543], ["Ga", 0.333, 0.0002, 0.5536], ["Ga", 0.167, 0.166, 0.5531], ["Ga", 0.3354, 0.5006, 0.5543], ["Ga", 0.4995, 0.8335, 0.5543], ["Ga", 0.4991, 0.3335, 0.5536], ["Ga", 0.6667, 0.6658, 0.5541], ["Ga", 0.8324, 0.9987, 0.553], ["Ga", 0.6667, 0.1657, 0.5532], ["Ga", 0.8344, 0.5004, 0.5535], ["Ga", 0.0001, 0.8331, 0.5534], ["Ga", 0.999, 0.3321, 0.5537], ["N", 0.0, 0.5, 0.5399], ["N", 0.1667, 0.8333, 0.5399], ["N", 0.0, 0.0, 0.5399], ["N", 0.1667, 0.3333, 0.5399], ["N", 0.3333, 0.6667, 0.5399], ["N", 0.3333, 0.1667, 0.5399], ["N", 0.5, 0.5, 0.5399], ["N", 0.6667, 0.8333, 0.5399], ["N", 0.5, 0.0, 0.5399], ["N", 0.6667, 0.3333, 0.5399], ["N", 0.8333, 0.6667, 0.5399], ["N", 0.8333, 0.1667, 0.5399], ["Ga", 0.0, 0.5, 0.4973], ["Ga", 0.1667, 0.8333, 0.4973], ["Ga", 0.0, 0.0, 0.4973], ["Ga", 0.1667, 0.3333, 0.4973], ["Ga", 0.3333, 0.6667, 0.4973], ["Ga", 0.3333, 0.1667, 0.4973], ["Ga", 0.5, 0.5, 0.4973], ["Ga", 0.6667, 0.8333, 0.4973], ["Ga", 0.5, 0.0, 0.4973], ["Ga", 0.6667, 0.3333, 0.4973], ["Ga", 0.8333, 0.6667, 0.4973], ["Ga", 0.8333, 0.1667, 0.4973], ["N", 0.1667, 0.6667, 0.4834], ["N", 0.3333, 1.0, 0.4834], ["N", 0.1667, 0.1667, 0.4834], ["N", 0.3333, 0.5, 0.4834], ["N", 0.5, 0.8333, 0.4834], ["N", 0.5, 0.3333, 0.4834], ["N", 0.6667, 0.6667, 0.4834], ["N", 0.8333, 1.0, 0.4834], ["N", 0.6667, 0.1667, 0.4834], ["N", 0.8333, 0.5, 0.4834], ["N", 0.0, 0.8333, 0.4834], ["N", 1.0, 0.3333, 0.4834], ["Ga", 0.1667, 0.6667, 0.4408], ["Ga", 0.3333, 1.0, 0.4408], ["Ga", 0.1667, 0.1667, 0.4408], ["Ga", 0.3333, 0.5, 0.4408], ["Ga", 0.5, 0.8333, 0.4408], ["Ga", 0.5, 0.3333, 0.4408], ["Ga", 0.6667, 0.6667, 0.4408], ["Ga", 0.8333, 1.0, 0.4408], ["Ga", 0.6667, 0.1667, 0.4408], ["Ga", 0.8333, 0.5, 0.4408], ["Ga", 0.0, 0.8333, 0.4408], ["Ga", 1.0, 0.3333, 0.4408], ["N", 0.0, 0.5, 0.4269], ["N", 0.1667, 0.8333, 0.4269], ["N", 0.0, 0.0, 0.4269], ["N", 0.1667, 0.3333, 0.4269], ["N", 0.3333, 0.6667, 0.4269], ["N", 0.3333, 0.1667, 0.4269], ["N", 0.5, 0.5, 0.4269], ["N", 0.6667, 0.8333, 0.4269], ["N", 0.5, 0.0, 0.4269], ["N", 0.6667, 0.3333, 0.4269], ["N", 0.8333, 0.6667, 0.4269], ["N", 0.8333, 0.1667, 0.4269], ["Ga", 0.0, 0.5, 0.3843], ["Ga", 0.1667, 0.8333, 0.3843], ["Ga", 0.0, 0.0, 0.3843], ["Ga", 0.1667, 0.3333, 0.3843], ["Ga", 0.3333, 0.6667, 0.3843], ["Ga", 0.3333, 0.1667, 0.3843], ["Ga", 0.5, 0.5, 0.3843], ["Ga", 0.6667, 0.8333, 0.3843], ["Ga", 0.5, 0.0, 0.3843], ["Ga", 0.6667, 0.3333, 0.3843], ["Ga", 0.8333, 0.6667, 0.3843], ["Ga", 0.8333, 0.1667, 0.3843], ["N", 0.1667, 0.6667, 0.3704], ["N", 0.3333, 1.0, 0.3704], ["N", 0.1667, 0.1667, 0.3704], ["N", 0.3333, 0.5, 0.3704], ["N", 0.5, 0.8333, 0.3704], ["N", 0.5, 0.3333, 0.3704], ["N", 0.6667, 0.6667, 0.3704], ["N", 0.8333, 1.0, 0.3704], ["N", 0.6667, 0.1667, 0.3704], ["N", 0.8333, 0.5, 0.3704], ["N", 0.0, 0.8333, 0.3704], ["N", 1.0, 0.3333, 0.3704], ["H", 0.3333, 1.0, 0.3482], ["H", 0.1667, 0.1667, 0.3482], ["H", 0.3333, 0.5, 0.3482], ["H", 0.5, 0.8333, 0.3482], ["H", 0.6667, 0.6667, 0.3482], ["H", 0.6667, 0.1667, 0.3482], ["H", 0.8333, 0.5, 0.3482], ["H", 0.0, 0.8333, 0.3482], ["H", 1.0, 0.3333, 0.3482], ["Ga", 0.9999, 0.5048, 0.0064], ["Ga", 0.1656, 0.8411, 0.0], ["Ga", 0.0014, 0.0085, 0.999], ["Ga", 0.1703, 0.3435, 0.9974], ["Ga", 0.3289, 0.6662, 0.9986], ["Ga", 0.3391, 0.1759, 0.9986], ["Ga", 0.4916, 0.4968, 0.9984], ["Ga", 0.6674, 0.835, 0.0069], ["Ga", 0.5083, 0.0091, 0.0008], ["Ga", 0.6731, 0.335, 0.9991], ["Ga", 0.8369, 0.6713, 0.9988], ["Ga", 0.8294, 0.1683, 0.0022], ["N", 0.1658, 0.6747, 0.0142], ["N", 0.3369, 0.006, 0.0132], ["N", 0.1701, 0.175, 0.0117], ["N", 0.3306, 0.5037, 0.0146], ["N", 0.4988, 0.8354, 0.0128], ["N", 0.5066, 0.3373, 0.013], ["N", 0.6636, 0.6646, 0.0125], ["N", 0.8349, 0.0021, 0.0151], ["N", 0.6684, 0.1711, 0.016], ["N", 0.8331, 0.5041, 0.0151], ["N", 0.0006, 0.8429, 0.014], ["N", 1.0, 0.3362, 0.0141], ["Ga", 0.1679, 0.6692, 0.0571], ["Ga", 0.3337, 0.0014, 0.056], ["Ga", 0.1678, 0.1682, 0.0555], ["Ga", 0.3327, 0.4999, 0.0563], ["Ga", 0.498, 0.8334, 0.0568], ["Ga", 0.501, 0.3335, 0.0558], ["Ga", 0.666, 0.664, 0.0565], ["Ga", 0.8354, 0.0011, 0.0577], ["Ga", 0.6667, 0.1677, 0.0574], ["Ga", 0.8318, 0.5, 0.0573], ["Ga", 0.0001, 0.8346, 0.0562], ["Ga", 0.0009, 0.333, 0.0571], ["N", 0.0, 0.5, 0.0704], ["N", 0.1667, 0.8333, 0.0704], ["N", 0.0, 0.0, 0.0704], ["N", 0.1667, 0.3333, 0.0704], ["N", 0.3333, 0.6667, 0.0704], ["N", 0.3333, 0.1667, 0.0704], ["N", 0.5, 0.5, 0.0704], ["N", 0.6667, 0.8333, 0.0704], ["N", 0.5, 0.0, 0.0704], ["N", 0.6667, 0.3333, 0.0704], ["N", 0.8333, 0.6667, 0.0704], ["N", 0.8333, 0.1667, 0.0704], ["Ga", 0.0, 0.5, 0.113], ["Ga", 0.1667, 0.8333, 0.113], ["Ga", 0.0, 0.0, 0.113], ["Ga", 0.1667, 0.3333, 0.113], ["Ga", 0.3333, 0.6667, 0.113], ["Ga", 0.3333, 0.1667, 0.113], ["Ga", 0.5, 0.5, 0.113], ["Ga", 0.6667, 0.8333, 0.113], ["Ga", 0.5, 0.0, 0.113], ["Ga", 0.6667, 0.3333, 0.113], ["Ga", 0.8333, 0.6667, 0.113], ["Ga", 0.8333, 0.1667, 0.113], ["N", 0.1667, 0.6667, 0.1269], ["N", 0.3333, 1.0, 0.1269], ["N", 0.1667, 0.1667, 0.1269], ["N", 0.3333, 0.5, 0.1269], ["N", 0.5, 0.8333, 0.1269], ["N", 0.5, 0.3333, 0.1269], ["N", 0.6667, 0.6667, 0.1269], ["N", 0.8333, 1.0, 0.1269], ["N", 0.6667, 0.1667, 0.1269], ["N", 0.8333, 0.5, 0.1269], ["N", 0.0, 0.8333, 0.1269], ["N", 1.0, 0.3333, 0.1269], ["Ga", 0.1667, 0.6667, 0.1695], ["Ga", 0.3333, 1.0, 0.1695], ["Ga", 0.1667, 0.1667, 0.1695], ["Ga", 0.3333, 0.5, 0.1695], ["Ga", 0.5, 0.8333, 0.1695], ["Ga", 0.5, 0.3333, 0.1695], ["Ga", 0.6667, 0.6667, 0.1695], ["Ga", 0.8333, 1.0, 0.1695], ["Ga", 0.6667, 0.1667, 0.1695], ["Ga", 0.8333, 0.5, 0.1695], ["Ga", 0.0, 0.8333, 0.1695], ["Ga", 1.0, 0.3333, 0.1695], ["N", 0.0, 0.5, 0.1834], ["N", 0.1667, 0.8333, 0.1834], ["N", 0.0, 0.0, 0.1834], ["N", 0.1667, 0.3333, 0.1834], ["N", 0.3333, 0.6667, 0.1834], ["N", 0.3333, 0.1667, 0.1834], ["N", 0.5, 0.5, 0.1834], ["N", 0.6667, 0.8333, 0.1834], ["N", 0.5, 0.0, 0.1834], ["N", 0.6667, 0.3333, 0.1834], ["N", 0.8333, 0.6667, 0.1834], ["N", 0.8333, 0.1667, 0.1834], ["Ga", 0.0, 0.5, 0.226], ["Ga", 0.1667, 0.8333, 0.226], ["Ga", 0.0, 0.0, 0.226], ["Ga", 0.1667, 0.3333, 0.226], ["Ga", 0.3333, 0.6667, 0.226], ["Ga", 0.3333, 0.1667, 0.226], ["Ga", 0.5, 0.5, 0.226], ["Ga", 0.6667, 0.8333, 0.226], ["Ga", 0.5, 0.0, 0.226], ["Ga", 0.6667, 0.3333, 0.226], ["Ga", 0.8333, 0.6667, 0.226], ["Ga", 0.8333, 0.1667, 0.226], ["N", 0.1667, 0.6667, 0.2399], ["N", 0.3333, 1.0, 0.2399], ["N", 0.1667, 0.1667, 0.2399], ["N", 0.3333, 0.5, 0.2399], ["N", 0.5, 0.8333, 0.2399], ["N", 0.5, 0.3333, 0.2399], ["N", 0.6667, 0.6667, 0.2399], ["N", 0.8333, 1.0, 0.2399], ["N", 0.6667, 0.1667, 0.2399], ["N", 0.8333, 0.5, 0.2399], ["N", 0.0, 0.8333, 0.2399], ["N", 1.0, 0.3333, 0.2399], ["H", 0.3333, 1.0, 0.2621], ["H", 0.1667, 0.1667, 0.2621], ["H", 0.3333, 0.5, 0.2621], ["H", 0.5, 0.8333, 0.2621], ["H", 0.6667, 0.6667, 0.2621], ["H", 0.6667, 0.1667, 0.2621], ["H", 0.8333, 0.5, 0.2621], ["H", 0.0, 0.8333, 0.2621], ["H", 1.0, 0.3333, 0.2621], ["Al", 0.5195, 0.0127, 0.8896], ["O", 0.2084, 0.2439, 0.7903], ["O", 0.1143, 0.3342, 0.9583], ["O", 0.5158, 0.2696, 0.7027], ["Al", 0.7942, 0.8411, 0.724], ["Al", 0.3072, 0.0084, 0.6679], ["N", 0.2371, 0.5229, 0.9005], ["O", 0.8763, 0.5666, 0.7644], ["Al", 0.8245, 0.4214, 0.7906], ["N", 0.8755, 0.6784, 0.9598], ["Al", 0.4114, 0.3332, 0.7726], ["O", 0.6962, 0.47, 0.8006], ["Al", 0.3562, 0.4587, 0.8912], ["O", 0.7894, 0.4543, 0.9085], ["O", 0.2391, 0.0542, 0.8166], ["O", 0.0205, 0.8357, 0.9093], ["O", 0.473, 0.2753, 0.8565], ["O", 0.6309, 0.7889, 0.7468], ["O", 0.7516, 0.2464, 0.6891], ["O", 0.9886, 0.0125, 0.9572], ["Al", 0.0064, 0.8156, 0.6723], ["Al", 0.6151, 0.3586, 0.8893], ["Al", 0.217, 0.3477, 0.7244], ["Al", 0.8461, 0.5144, 0.9441], ["Al", 0.3883, 0.1488, 0.7316], ["O", 0.5592, 0.6412, 0.6978], ["O", 0.9628, 0.1607, 0.8076], ["O", 0.1998, 0.7642, 0.8781], ["O", 0.9948, 0.4993, 0.8721], ["O", 0.7634, 0.754, 0.7935], ["O", 0.9546, 0.0392, 0.8896], ["O", 0.5237, 0.0488, 0.9613], ["O", 0.4234, 0.0177, 0.8572], ["O", 0.9701, 0.9658, 0.7378], ["O", 0.9859, 0.017, 0.6481], ["Al", 0.8111, 0.9508, 0.6667], ["O", 0.9508, 0.5369, 0.8186], ["O", 0.4755, 0.8268, 0.8666], ["Al", 0.295, 0.3945, 0.8261], ["O", 0.2886, 0.6433, 0.9612], ["Al", 0.6451, 0.0878, 0.6694], ["N", 0.2445, 0.6833, 0.8297], ["O", 0.33, 0.5162, 0.7442], ["O", 0.6875, 0.9989, 0.791], ["O", 0.7936, 0.6899, 0.7361], ["O", 0.3648, 0.7378, 0.7123], ["Al", 0.0976, 0.1124, 0.818], ["O", 0.6709, 0.3318, 0.6472], ["N", 0.4676, 0.1953, 0.7701], ["Al", 0.0766, 0.2985, 0.7845], ["O", 0.1997, 0.4712, 0.7005], ["Al", 0.1405, 0.1621, 0.8837], ["O", 0.4972, 0.734, 0.8053], ["O", 0.5548, 0.5015, 0.7575], ["O", 0.3602, 0.9581, 0.914], ["O", 0.3644, 0.0047, 0.7037], ["O", 0.68, 0.7518, 0.8501], ["Al", 0.8135, 0.0834, 0.8879], ["O", 0.7125, 0.4569, 0.8572], ["O", 0.5585, 0.49, 0.653], ["Al", 0.1526, 0.1549, 0.6657], ["N", 0.04, 0.2718, 0.7447], ["Al", 0.9249, 0.4067, 0.9045], ["O", 0.2289, 0.9893, 0.7508], ["O", 0.3976, 0.5249, 0.8546], ["O", 0.8194, 0.0082, 0.7038], ["Al", 0.7082, 0.6179, 0.6778], ["O", 0.1828, 0.4414, 0.8092], ["Al", 0.9655, 0.1776, 0.9438], ["Al", 0.1103, 0.5545, 0.8033], ["Al", 0.7338, 0.5996, 0.7713], ["O", 0.7237, 0.2351, 0.8026], ["O", 0.2244, 0.6612, 0.7705], ["Al", 0.4836, 0.736, 0.6789], ["O", 0.0333, 0.5326, 0.7258], ["O", 0.1157, 0.2062, 0.6983], ["O", 0.7629, 0.102, 0.8539], ["Al", 0.9924, 0.9024, 0.8728], ["Al", 0.5893, 0.1063, 0.7774], ["O", 0.4089, 0.9435, 0.7948], ["Al", 0.9103, 0.6106, 0.7267], ["Al", 0.9758, 0.1169, 0.7226], ["O", 0.1644, 0.3231, 0.648], ["O", 0.1794, 0.8969, 0.9605], ["O", 0.8343, 0.8075, 0.6857], ["O", 0.0368, 0.7645, 0.7085], ["Al", 0.2249, 0.5982, 0.7318], ["O", 0.981, 0.4044, 0.7813], ["O", 0.4833, 0.0414, 0.6494], ["Al", 0.6544, 0.8299, 0.7845], ["Al", 0.5123, 0.6075, 0.7361], ["Al", 0.6929, 0.1561, 0.9358], ["O", 0.1838, 0.2426, 0.8486], ["O", 0.8067, 0.1288, 0.9635], ["Al", 0.5114, 0.7129, 0.8456], ["Al", 0.0999, 0.9303, 0.7247], ["Al", 0.6868, 0.3251, 0.7153], ["O", 0.7775, 0.0862, 0.6478], ["O", 0.3595, 0.1754, 0.9564], ["Al", 0.3602, 0.0178, 0.9484], ["N", 0.3307, 0.18, 0.6522], ["O", 0.6486, 0.805, 0.6505], ["Al", 0.8309, 0.414, 0.6691], ["Al", 0.3362, 0.8384, 0.8512], ["O", 0.4202, 0.4452, 0.9625], ["O", 0.6544, 0.0065, 0.91], ["O", 0.5024, 0.4214, 0.906], ["Al", 0.1962, 0.8938, 0.8977], ["O", 0.1377, 0.9965, 0.6873], ["Al", 0.1814, 0.5971, 0.871], ["N", 0.188, 0.0287, 0.8765], ["O", 0.3313, 0.6355, 0.6528], ["Al", 0.0008, 0.8531, 0.9463], ["O", 0.594, 0.1956, 0.905], ["O", 0.2471, 0.2829, 0.9099], ["O", 0.3211, 0.2714, 0.7361], ["O", 0.5625, 0.9229, 0.6867], ["N", 0.7799, 0.5023, 0.6967], ["O", 0.0091, 0.5087, 0.9374], ["Al", 0.7925, 0.1278, 0.8172], ["Al", 0.5106, 0.3155, 0.6651], ["O", 0.8674, 0.6705, 0.6497], ["Al", 0.3887, 0.325, 0.9358], ["O", 0.5526, 0.0314, 0.7428], ["Al", 0.9462, 0.3697, 0.7437], ["Al", 0.3174, 0.0339, 0.7849], ["O", 0.7658, 0.3098, 0.7466], ["Al", 0.8952, 0.562, 0.8525], ["Al", 0.5804, 0.4007, 0.8297], ["Al", 0.356, 0.7621, 0.7963], ["Al", 0.1683, 0.4723, 0.6646], ["Al", 0.823, 0.7861, 0.8301], ["Al", 0.4568, 0.9205, 0.7163], ["O", 0.7326, 0.3451, 0.9611], ["O", 0.9671, 0.9563, 0.8354], ["O", 0.4437, 0.4041, 0.81], ["N", 0.8944, 0.2346, 0.9132], ["O", 0.1659, 0.853, 0.65], ["O", 0.9168, 0.7315, 0.8548], ["Al", 0.3318, 0.1077, 0.8506], ["O", 0.001, 0.4669, 0.6522], ["Al", 0.1763, 0.5117, 0.9383]]}, "structure_after_r2scan": {"lattice_angstrom": [[9.567, 5.524, 0.0], [-9.567, 5.524, 0.0], [0.0, 0.0, 45.975]], "sites_fractional": [["Ga", 0.9982, 0.4917, 0.6104], ["Ga", 0.1653, 0.8302, 0.6104], ["Ga", 0.9959, 0.9959, 0.6082], ["Ga", 0.1668, 0.3272, 0.6084], ["Ga", 0.3352, 0.6619, 0.6123], ["Ga", 0.3312, 0.1643, 0.6109], ["Ga", 0.5075, 0.4967, 0.6129], ["Ga", 0.6607, 0.8254, 0.611], ["Ga", 0.4953, 0.0015, 0.6105], ["Ga", 0.6661, 0.3298, 0.6068], ["Ga", 0.8371, 0.6646, 0.6104], ["Ga", 0.8263, 0.1518, 0.6103], ["N", 0.1665, 0.6608, 0.5981], ["N", 0.3294, 0.9971, 0.5959], ["N", 0.1647, 0.1611, 0.5954], ["N", 0.3389, 0.4976, 0.5975], ["N", 0.4961, 0.8316, 0.5978], ["N", 0.4979, 0.33, 0.5958], ["N", 0.6679, 0.6621, 0.5969], ["N", 0.8274, 0.9893, 0.5951], ["N", 0.6659, 0.1617, 0.5956], ["N", 0.8366, 0.498, 0.5959], ["N", 0.0006, 0.831, 0.5958], ["N", 0.9949, 0.3236, 0.5966], ["Ga", 0.1671, 0.6661, 0.5546], ["Ga", 0.3329, 0.0, 0.5539], ["Ga", 0.1669, 0.1658, 0.5534], ["Ga", 0.3353, 0.5004, 0.5545], ["Ga", 0.4995, 0.8333, 0.5546], ["Ga", 0.4988, 0.3333, 0.5537], ["Ga", 0.6666, 0.6658, 0.5544], ["Ga", 0.8323, 0.9985, 0.5534], ["Ga", 0.6666, 0.1654, 0.5535], ["Ga", 0.8345, 0.5006, 0.5536], ["Ga", 0.0002, 0.8331, 0.5537], ["Ga", 0.9987, 0.3317, 0.554], ["N", 0.0, 0.5, 0.5399], ["N", 0.1667, 0.8333, 0.5399], ["N", 0.0, 0.0, 0.5399], ["N", 0.1667, 0.3333, 0.5399], ["N", 0.3333, 0.6667, 0.5399], ["N", 0.3333, 0.1667, 0.5399], ["N", 0.5, 0.5, 0.5399], ["N", 0.6667, 0.8333, 0.5399], ["N", 0.5, 0.0, 0.5399], ["N", 0.6667, 0.3333, 0.5399], ["N", 0.8333, 0.6667, 0.5399], ["N", 0.8333, 0.1667, 0.5399], ["Ga", 0.0, 0.5, 0.4973], ["Ga", 0.1667, 0.8333, 0.4973], ["Ga", 0.0, 0.0, 0.4973], ["Ga", 0.1667, 0.3333, 0.4973], ["Ga", 0.3333, 0.6667, 0.4973], ["Ga", 0.3333, 0.1667, 0.4973], ["Ga", 0.5, 0.5, 0.4973], ["Ga", 0.6667, 0.8333, 0.4973], ["Ga", 0.5, 0.0, 0.4973], ["Ga", 0.6667, 0.3333, 0.4973], ["Ga", 0.8333, 0.6667, 0.4973], ["Ga", 0.8333, 0.1667, 0.4973], ["N", 0.1667, 0.6667, 0.4834], ["N", 0.3333, 1.0, 0.4834], ["N", 0.1667, 0.1667, 0.4834], ["N", 0.3333, 0.5, 0.4834], ["N", 0.5, 0.8333, 0.4834], ["N", 0.5, 0.3333, 0.4834], ["N", 0.6667, 0.6667, 0.4834], ["N", 0.8333, 1.0, 0.4834], ["N", 0.6667, 0.1667, 0.4834], ["N", 0.8333, 0.5, 0.4834], ["N", 0.0, 0.8333, 0.4834], ["N", 1.0, 0.3333, 0.4834], ["Ga", 0.1667, 0.6667, 0.4408], ["Ga", 0.3333, 1.0, 0.4408], ["Ga", 0.1667, 0.1667, 0.4408], ["Ga", 0.3333, 0.5, 0.4408], ["Ga", 0.5, 0.8333, 0.4408], ["Ga", 0.5, 0.3333, 0.4408], ["Ga", 0.6667, 0.6667, 0.4408], ["Ga", 0.8333, 1.0, 0.4408], ["Ga", 0.6667, 0.1667, 0.4408], ["Ga", 0.8333, 0.5, 0.4408], ["Ga", 0.0, 0.8333, 0.4408], ["Ga", 1.0, 0.3333, 0.4408], ["N", 0.0, 0.5, 0.4269], ["N", 0.1667, 0.8333, 0.4269], ["N", 0.0, 0.0, 0.4269], ["N", 0.1667, 0.3333, 0.4269], ["N", 0.3333, 0.6667, 0.4269], ["N", 0.3333, 0.1667, 0.4269], ["N", 0.5, 0.5, 0.4269], ["N", 0.6667, 0.8333, 0.4269], ["N", 0.5, 0.0, 0.4269], ["N", 0.6667, 0.3333, 0.4269], ["N", 0.8333, 0.6667, 0.4269], ["N", 0.8333, 0.1667, 0.4269], ["Ga", 0.0, 0.5, 0.3843], ["Ga", 0.1667, 0.8333, 0.3843], ["Ga", 0.0, 0.0, 0.3843], ["Ga", 0.1667, 0.3333, 0.3843], ["Ga", 0.3333, 0.6667, 0.3843], ["Ga", 0.3333, 0.1667, 0.3843], ["Ga", 0.5, 0.5, 0.3843], ["Ga", 0.6667, 0.8333, 0.3843], ["Ga", 0.5, 0.0, 0.3843], ["Ga", 0.6667, 0.3333, 0.3843], ["Ga", 0.8333, 0.6667, 0.3843], ["Ga", 0.8333, 0.1667, 0.3843], ["N", 0.1667, 0.6667, 0.3704], ["N", 0.3333, 1.0, 0.3704], ["N", 0.1667, 0.1667, 0.3704], ["N", 0.3333, 0.5, 0.3704], ["N", 0.5, 0.8333, 0.3704], ["N", 0.5, 0.3333, 0.3704], ["N", 0.6667, 0.6667, 0.3704], ["N", 0.8333, 1.0, 0.3704], ["N", 0.6667, 0.1667, 0.3704], ["N", 0.8333, 0.5, 0.3704], ["N", 0.0, 0.8333, 0.3704], ["N", 1.0, 0.3333, 0.3704], ["H", 0.3333, 1.0, 0.3482], ["H", 0.1667, 0.1667, 0.3482], ["H", 0.3333, 0.5, 0.3482], ["H", 0.5, 0.8333, 0.3482], ["H", 0.6667, 0.6667, 0.3482], ["H", 0.6667, 0.1667, 0.3482], ["H", 0.8333, 0.5, 0.3482], ["H", 0.0, 0.8333, 0.3482], ["H", 1.0, 0.3333, 0.3482], ["Ga", 0.0003, 0.5048, 0.0046], ["Ga", 0.1667, 0.8421, 0.9997], ["Ga", 0.0024, 0.0089, 0.9983], ["Ga", 0.174, 0.3449, 0.9961], ["Ga", 0.3295, 0.6667, 0.999], ["Ga", 0.34, 0.176, 0.9975], ["Ga", 0.4907, 0.4961, 0.9988], ["Ga", 0.6684, 0.8365, 0.006], ["Ga", 0.509, 0.0102, 0.0001], ["Ga", 0.6744, 0.3374, 0.9996], ["Ga", 0.8389, 0.6727, 0.9986], ["Ga", 0.8299, 0.1693, 0.0012], ["N", 0.1656, 0.6751, 0.0141], ["N", 0.3382, 0.0072, 0.0132], ["N", 0.1716, 0.1757, 0.0114], ["N", 0.3308, 0.5043, 0.015], ["N", 0.4998, 0.8367, 0.0129], ["N", 0.5061, 0.3367, 0.0133], ["N", 0.6638, 0.6655, 0.0123], ["N", 0.836, 0.0032, 0.0148], ["N", 0.6693, 0.1714, 0.0158], ["N", 0.8355, 0.5065, 0.0154], ["N", 0.0022, 0.8444, 0.0141], ["N", 0.0012, 0.3368, 0.0135], ["Ga", 0.1671, 0.6688, 0.0566], ["Ga", 0.3339, 0.0017, 0.0557], ["Ga", 0.1681, 0.1686, 0.0549], ["Ga", 0.3322, 0.4997, 0.0563], ["Ga", 0.4982, 0.8336, 0.0565], ["Ga", 0.5007, 0.3331, 0.0556], ["Ga", 0.666, 0.6642, 0.0561], ["Ga", 0.8356, 0.0015, 0.0572], ["Ga", 0.6668, 0.1676, 0.0571], ["Ga", 0.8327, 0.5004, 0.0571], ["Ga", 0.0004, 0.835, 0.056], ["Ga", 0.0011, 0.3334, 0.0563], ["N", 0.0, 0.5, 0.0704], ["N", 0.1667, 0.8333, 0.0704], ["N", 0.0, 0.0, 0.0704], ["N", 0.1667, 0.3333, 0.0704], ["N", 0.3333, 0.6667, 0.0704], ["N", 0.3333, 0.1667, 0.0704], ["N", 0.5, 0.5, 0.0704], ["N", 0.6667, 0.8333, 0.0704], ["N", 0.5, 0.0, 0.0704], ["N", 0.6667, 0.3333, 0.0704], ["N", 0.8333, 0.6667, 0.0704], ["N", 0.8333, 0.1667, 0.0704], ["Ga", 0.0, 0.5, 0.113], ["Ga", 0.1667, 0.8333, 0.113], ["Ga", 0.0, 0.0, 0.113], ["Ga", 0.1667, 0.3333, 0.113], ["Ga", 0.3333, 0.6667, 0.113], ["Ga", 0.3333, 0.1667, 0.113], ["Ga", 0.5, 0.5, 0.113], ["Ga", 0.6667, 0.8333, 0.113], ["Ga", 0.5, 0.0, 0.113], ["Ga", 0.6667, 0.3333, 0.113], ["Ga", 0.8333, 0.6667, 0.113], ["Ga", 0.8333, 0.1667, 0.113], ["N", 0.1667, 0.6667, 0.1269], ["N", 0.3333, 1.0, 0.1269], ["N", 0.1667, 0.1667, 0.1269], ["N", 0.3333, 0.5, 0.1269], ["N", 0.5, 0.8333, 0.1269], ["N", 0.5, 0.3333, 0.1269], ["N", 0.6667, 0.6667, 0.1269], ["N", 0.8333, 1.0, 0.1269], ["N", 0.6667, 0.1667, 0.1269], ["N", 0.8333, 0.5, 0.1269], ["N", 0.0, 0.8333, 0.1269], ["N", 1.0, 0.3333, 0.1269], ["Ga", 0.1667, 0.6667, 0.1695], ["Ga", 0.3333, 1.0, 0.1695], ["Ga", 0.1667, 0.1667, 0.1695], ["Ga", 0.3333, 0.5, 0.1695], ["Ga", 0.5, 0.8333, 0.1695], ["Ga", 0.5, 0.3333, 0.1695], ["Ga", 0.6667, 0.6667, 0.1695], ["Ga", 0.8333, 1.0, 0.1695], ["Ga", 0.6667, 0.1667, 0.1695], ["Ga", 0.8333, 0.5, 0.1695], ["Ga", 0.0, 0.8333, 0.1695], ["Ga", 1.0, 0.3333, 0.1695], ["N", 0.0, 0.5, 0.1834], ["N", 0.1667, 0.8333, 0.1834], ["N", 0.0, 0.0, 0.1834], ["N", 0.1667, 0.3333, 0.1834], ["N", 0.3333, 0.6667, 0.1834], ["N", 0.3333, 0.1667, 0.1834], ["N", 0.5, 0.5, 0.1834], ["N", 0.6667, 0.8333, 0.1834], ["N", 0.5, 0.0, 0.1834], ["N", 0.6667, 0.3333, 0.1834], ["N", 0.8333, 0.6667, 0.1834], ["N", 0.8333, 0.1667, 0.1834], ["Ga", 0.0, 0.5, 0.226], ["Ga", 0.1667, 0.8333, 0.226], ["Ga", 0.0, 0.0, 0.226], ["Ga", 0.1667, 0.3333, 0.226], ["Ga", 0.3333, 0.6667, 0.226], ["Ga", 0.3333, 0.1667, 0.226], ["Ga", 0.5, 0.5, 0.226], ["Ga", 0.6667, 0.8333, 0.226], ["Ga", 0.5, 0.0, 0.226], ["Ga", 0.6667, 0.3333, 0.226], ["Ga", 0.8333, 0.6667, 0.226], ["Ga", 0.8333, 0.1667, 0.226], ["N", 0.1667, 0.6667, 0.2399], ["N", 0.3333, 1.0, 0.2399], ["N", 0.1667, 0.1667, 0.2399], ["N", 0.3333, 0.5, 0.2399], ["N", 0.5, 0.8333, 0.2399], ["N", 0.5, 0.3333, 0.2399], ["N", 0.6667, 0.6667, 0.2399], ["N", 0.8333, 1.0, 0.2399], ["N", 0.6667, 0.1667, 0.2399], ["N", 0.8333, 0.5, 0.2399], ["N", 0.0, 0.8333, 0.2399], ["N", 1.0, 0.3333, 0.2399], ["H", 0.3333, 1.0, 0.2621], ["H", 0.1667, 0.1667, 0.2621], ["H", 0.3333, 0.5, 0.2621], ["H", 0.5, 0.8333, 0.2621], ["H", 0.6667, 0.6667, 0.2621], ["H", 0.6667, 0.1667, 0.2621], ["H", 0.8333, 0.5, 0.2621], ["H", 0.0, 0.8333, 0.2621], ["H", 1.0, 0.3333, 0.2621], ["Al", 0.5124, 0.9992, 0.8878], ["O", 0.2071, 0.2335, 0.7875], ["O", 0.1112, 0.3329, 0.9576], ["O", 0.513, 0.2672, 0.7026], ["Al", 0.7957, 0.8365, 0.7252], ["Al", 0.3069, 0.005, 0.6691], ["N", 0.2445, 0.5353, 0.9004], ["O", 0.8357, 0.5156, 0.7615], ["Al", 0.827, 0.4291, 0.7956], ["N", 0.8785, 0.6809, 0.9598], ["Al", 0.4041, 0.3251, 0.7733], ["O", 0.7061, 0.4914, 0.8049], ["Al", 0.3625, 0.4676, 0.892], ["O", 0.7891, 0.4518, 0.9095], ["O", 0.2478, 0.0669, 0.8172], ["O", 0.0251, 0.8366, 0.9086], ["O", 0.473, 0.2865, 0.859], ["O", 0.6327, 0.7844, 0.7461], ["O", 0.7448, 0.2421, 0.6875], ["O", 0.9905, 0.0124, 0.9569], ["Al", 0.0055, 0.8114, 0.6734], ["Al", 0.6152, 0.3562, 0.8905], ["Al", 0.2133, 0.3435, 0.7246], ["Al", 0.8474, 0.5158, 0.9445], ["Al", 0.3821, 0.1455, 0.7318], ["O", 0.5535, 0.6337, 0.6983], ["O", 0.9669, 0.1619, 0.808], ["O", 0.1931, 0.776, 0.871], ["O", 0.0013, 0.5096, 0.8733], ["O", 0.7645, 0.7583, 0.793], ["O", 0.9555, 0.0439, 0.8895], ["O", 0.523, 0.0451, 0.9607], ["O", 0.4231, 0.027, 0.8577], ["O", 0.97, 0.9652, 0.738], ["O", 0.9847, 0.0104, 0.6488], ["Al", 0.8095, 0.9447, 0.6676], ["O", 0.9622, 0.5518, 0.8195], ["O", 0.4697, 0.8376, 0.8645], ["Al", 0.3019, 0.4022, 0.8277], ["O", 0.2895, 0.6407, 0.9617], ["Al", 0.6409, 0.0778, 0.6703], ["N", 0.2584, 0.6668, 0.8307], ["O", 0.3262, 0.5121, 0.7441], ["O", 0.7019, 0.0116, 0.7885], ["O", 0.8054, 0.6914, 0.7386], ["O", 0.3525, 0.728, 0.7116], ["Al", 0.1031, 0.1141, 0.8178], ["O", 0.6684, 0.3348, 0.6466], ["N", 0.4712, 0.191, 0.769], ["Al", 0.0796, 0.2923, 0.7839], ["O", 0.1927, 0.465, 0.7007], ["Al", 0.1414, 0.1685, 0.8834], ["O", 0.5008, 0.7402, 0.8029], ["O", 0.5509, 0.4972, 0.7583], ["O", 0.3551, 0.9431, 0.9133], ["O", 0.3709, 0.0059, 0.7047], ["O", 0.675, 0.7685, 0.8484], ["Al", 0.813, 0.0848, 0.8867], ["O", 0.7178, 0.4507, 0.8584], ["O", 0.5541, 0.4877, 0.653], ["Al", 0.151, 0.1496, 0.6665], ["N", 0.0362, 0.271, 0.7447], ["Al", 0.9275, 0.41, 0.9047], ["O", 0.228, 0.9851, 0.7519], ["O", 0.4091, 0.5296, 0.8552], ["O", 0.8171, 0.0043, 0.7041], ["Al", 0.7035, 0.6144, 0.678], ["O", 0.1895, 0.4354, 0.807], ["Al", 0.9631, 0.1772, 0.9428], ["Al", 0.114, 0.5466, 0.8048], ["Al", 0.7276, 0.5946, 0.7723], ["O", 0.7249, 0.242, 0.8026], ["O", 0.2163, 0.6522, 0.7702], ["Al", 0.475, 0.729, 0.6808], ["O", 0.0216, 0.5211, 0.7268], ["O", 0.1115, 0.2015, 0.6985], ["O", 0.7663, 0.109, 0.8529], ["Al", 0.9933, 0.9066, 0.8728], ["Al", 0.6176, 0.1323, 0.7715], ["O", 0.3604, 0.911, 0.8044], ["Al", 0.9043, 0.6025, 0.727], ["Al", 0.9722, 0.1149, 0.723], ["O", 0.1616, 0.3191, 0.6483], ["O", 0.1816, 0.8974, 0.9606], ["O", 0.8317, 0.8013, 0.6869], ["O", 0.0355, 0.7585, 0.7092], ["Al", 0.2149, 0.5879, 0.7321], ["O", 0.9751, 0.3996, 0.7833], ["O", 0.4816, 0.0347, 0.6499], ["Al", 0.6586, 0.8379, 0.7835], ["Al", 0.508, 0.6018, 0.7369], ["Al", 0.6906, 0.1488, 0.9337], ["O", 0.1858, 0.2481, 0.8483], ["O", 0.8041, 0.1243, 0.9628], ["Al", 0.5017, 0.7189, 0.8442], ["Al", 0.0974, 0.9242, 0.7262], ["Al", 0.683, 0.3201, 0.7151], ["O", 0.7729, 0.0778, 0.648], ["O", 0.3606, 0.1727, 0.9556], ["Al", 0.3613, 0.015, 0.9467], ["N", 0.3287, 0.1757, 0.6525], ["O", 0.6478, 0.8009, 0.6511], ["Al", 0.8264, 0.4106, 0.6688], ["Al", 0.3353, 0.8529, 0.8437], ["O", 0.4055, 0.4319, 0.9643], ["O", 0.6529, 0.0013, 0.9084], ["O", 0.5072, 0.4272, 0.9078], ["Al", 0.1991, 0.8964, 0.8952], ["O", 0.1395, 0.9921, 0.6885], ["Al", 0.1912, 0.6117, 0.8702], ["N", 0.1892, 0.0364, 0.877], ["O", 0.3273, 0.631, 0.6531], ["Al", 0.0051, 0.854, 0.9455], ["O", 0.5886, 0.1898, 0.9058], ["O", 0.2492, 0.2904, 0.9096], ["O", 0.3194, 0.2689, 0.7355], ["O", 0.5578, 0.917, 0.6891], ["N", 0.7751, 0.4975, 0.6968], ["O", 0.0106, 0.5099, 0.9382], ["Al", 0.7969, 0.133, 0.8164], ["Al", 0.5086, 0.3138, 0.6654], ["O", 0.866, 0.6696, 0.65], ["Al", 0.3868, 0.3237, 0.9356], ["O", 0.5079, 0.9749, 0.752], ["Al", 0.9339, 0.3607, 0.7462], ["Al", 0.322, 0.0304, 0.7861], ["O", 0.7449, 0.2565, 0.7435], ["Al", 0.8995, 0.5701, 0.854], ["Al", 0.5817, 0.4099, 0.8323], ["Al", 0.3507, 0.7512, 0.7951], ["Al", 0.1639, 0.4675, 0.6649], ["Al", 0.8187, 0.7916, 0.8301], ["Al", 0.4467, 0.9082, 0.7188], ["O", 0.7355, 0.3511, 0.9624], ["O", 0.9717, 0.9575, 0.835], ["O", 0.4415, 0.3967, 0.8105], ["N", 0.8895, 0.2344, 0.9128], ["O", 0.1652, 0.851, 0.6505], ["O", 0.9039, 0.7318, 0.8559], ["Al", 0.3354, 0.1184, 0.8516], ["O", 0.9971, 0.4632, 0.6521], ["Al", 0.1786, 0.5148, 0.9377]]}, "definitions": "The barrier for holes is the channel's valence edge less the insulator's, and that for electrons is the insulator's conduction edge less the channel's. By our own rule, the glass's valence edge passes over one filled level for every 20 anions, which in oxides usually puts it 0.2 to 0.7 eV under the highest, and with nitrogen can put it further. Its conduction edge passes over up to as many empty levels that are spread over fewer than ten atoms.", "run_times": ["r²SCAN and HSE06 on the channel's crystal (4 atoms): 11 s on 16 vCPUs (Intel Xeon).", "melt, quench and vibrations of the glass with PET-MAD, 6 runs (124 atoms): 1,336 to 3,092 s each on 4 vCPUs (AMD EPYC, Intel Xeon).", "r²SCAN relaxation of the glass in the DFT code, 6 runs (124 atoms): 96 to 401 s each on 16 vCPUs (AMD EPYC, Intel Xeon).", "levels of the glass in the DFT code, once with HSE06 and twice with dielectric-dependent PBE0, 6 runs (124 atoms): 102 to 258 s each on 16 vCPUs (AMD EPYC, Intel Xeon).", "melt and quench of the insulator on the channel with PET-MAD, 10 runs (310 atoms): 730 to 1,900 s each on 16 vCPUs (AMD EPYC, Intel Xeon).", "r²SCAN relaxation of the stack in the DFT code, 10 runs (400 atoms): 279 to 540 s each on 16 vCPUs (AMD EPYC, Intel Xeon)."]}